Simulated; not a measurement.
{"formula": "PrHo3S6", "space_group": "P2_1/m", "property": "point defect", "of": {"defect": "interstitial Ho"}, "method": {"name": "HSE06 supercell at one k-point, with the atoms held where r²SCAN left them after a search in PBEsol, and corrected for its size, with the 4f electrons of Ho held in the core, as many as Ho³⁺ has", "program": "VASP 6.6.1, with our DFT code for the band gap and the permittivities, and pydefect 0.10.1 for the correction", "known_error": "This sort of defect wasn't checked systematically, but donors' levels deeper than 0.1 eV were 0.3 eV from measured ones on average, and anion vacancies' 0.5 eV; any level at which the 4f shell of Ho gains or loses an electron is missing, and so is any charge that needs one."}, "notes": ["Charges from +3 to +1 were calculated, in a supercell of 60 atoms whose images lie 11.0 Å apart. There, at one mean-value k-point, away from Γ, VASP relaxed six defect structures with PBEsol, and then, with r²SCAN, the best at each charge that the defect held. A relaxation stops, often at its first step in the second functional, once it is predicted to gain under 4 meV more in the first or 8 meV in the second, and that gain is counted. One that runs out of steps may have up to 50 meV left. The size correction (after Kumagai and Oba) uses a static permittivity of 14.3 to 17.0 by axis.", "Only its likeliest places were calculated, so a lower one may have been missed. Only the nearest neighbours are listed, so longer bonds may be left out.", "The remaining notes are on the crystal's structure and ground state.", "Pr and Ho are calculated as trivalent, with their 4f electrons held in the core, so those moments and levels are left out. Their PAW files are pslibrary's, regenerated with an added f projector that was set by agreement with VASP.", "The gap in r²SCAN is typically 20 to 30% too narrow, by our tests."], "caution": "Some of these results are doubtful; see the notes after them.", "values": {"host_band_gap_eV": 1.79, "stable_charges": null, "transition_levels": [{"charges": "+3/+2", "above_valence_band_eV": null, "below_conduction_band_eV": null}, {"charges": "+2/+1", "above_valence_band_eV": null, "below_conduction_band_eV": null}, {"charges": "+1/0", "above_valence_band_eV": null, "below_conduction_band_eV": null}]}, "structure": {"cell": {"a": 11.043, "b": 3.979, "c": 11.321, "beta": 108.8}, "sites": [["Pr", "2e", 0.0497, 0.25, 0.1954], ["Ho", "2e", 0.1615, 0.25, 0.5871], ["Ho", "2e", 0.4421, 0.25, 0.3328], ["Ho", "2e", 0.6797, 0.25, 0.0019], ["S", "2e", 0.1195, 0.25, 0.9635], ["S", "2e", 0.3943, 0.25, 0.558], ["S", "2e", 0.4778, 0.25, 0.1115], ["S", "2e", 0.7332, 0.25, 0.7715], ["S", "2e", 0.8024, 0.25, 0.2514], ["S", "2e", 0.918, 0.25, 0.5928]], "relaxed_in": "r²SCAN", "starting_structure": "a calculated one from the Materials Project"}, "ground_state": {"method": "r²SCAN", "program": "our DFT code", "energy_above_hull_meV_per_atom": 0, "magnetic_order_without_4f_moments": "none"}, "notes_on_the_results": {"notes": ["VASP then ran HSE06 on two of the defect's structures and on the perfect cell, with the atoms held. Those are the states that were stable in r²SCAN or might become so, and the hybrid hasn't tested any other charge. The valence-band top is the perfect cell's highest level, moved by r²SCAN's step from its k-point to the true top, and the gap of 1.8 eV is HSE06's by our DFT code. The 4f electrons of Pr and Ho are held in the core, so any band edge, level or trapping that they would bring is left out.", "As the Fermi level rises through the gap, the defect's charge seems to go from +3 to +2, then +1, then 0. (+3/+2) isn't settled: at a charge of +2, no state was found that holds its electron, but with a calculated band mass of 0.69 free-electron masses that would be bound too tightly for a hydrogen-like model. (+2/+1) isn't settled: at a charge of +2, no state was found that holds its electron, but with a calculated band mass of 0.69 free-electron masses that would be bound too tightly for a hydrogen-like model. (+1/0) isn't settled: at a charge of +1, a further electron may well be held like the one before it, but this method can't show by how much. It isn't known whether the defect can turn negative.", "Counting from the valence-band top, the study from r²SCAN's energies, in the same gap, has (+3/+2) not settled; (+2/+1) not settled; (+1/0) not settled. Not all of that study's levels are settled.", "At a charge of +3, it has 6 S at 2.56 to 2.93 Å.", "In HSE06 some of the charge is in a band at a charge of +2, so that state is left out.", "These further numbers aren't settled. A state at a charge of +2 isn't counted, since some of the charge is in a band. If it is counted, then by HSE06's own states, at +3 and +2, (+3/+2) lies 0.45 eV below the conduction-band bottom. The energy of so spread an electron depends on the cell. At its one k-point, the perfect crystal's lowest empty level lies 0.26 eV above the conduction-band bottom, and the electron gains up to 0.09 eV by exchange with itself."]}, "run_times": {"this_property": ["Our DFT code, r²SCAN single point (20 atoms, 20 k-points): 22 s on 4 vCPUs (Intel Xeon).", "Our DFT code, HSE06 single point (20 atoms, 36 k-points): 8.8 min on 32 vCPUs (Intel Xeon).", "Our DFT code, r²SCAN single point with band energies (20 atoms, 48 k-points, bands at 4 k-points): 11 s on 16 vCPUs (Intel Xeon).", "Our DFT code, r²SCAN DFPT Γ-point phonons, permittivity and Born charges with their ground state (20 atoms, 48 k-points, 336-point k-mesh for the field's response in a reduced basis): 14 min on 16 vCPUs (AMD EPYC).", "pydefect, finite-size charge corrections, 9 runs: 2 to 3 s each on 4 vCPUs (AMD EPYC), summing to 20 s.", "Its runs, timed or not, include those on the perfect crystal, and the semilocal search for the defect's structures."]}}